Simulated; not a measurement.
{"formula": "TiMnAl2", "space_group": "P4/mmm", "property": "orbital make-up of the electronic states", "method": {"name": "r²SCAN, with Löwdin's projections of the states", "program": "our DFT code", "known_error": "In our tests on 61 crystals, our DFT code and VASP agreed within 0.05 eV on a centre and 1 point on a share nine times in ten, but another choice of orbitals often changes a share by 10 to 60% of itself, and typically moves a centre by 0.1 eV, or by 0.3 for an early metal's d and 0.7 for a metal's p."}, "notes": ["Our DFT code projects the states on free atoms' orbitals, made orthogonal by Löwdin's method, and our own script averages over energy, so counts and shares are approximate.", "A shell's centre is the mean energy of the middle 80% of its filled states, over all its element's atoms, and its marks are the means around their 10% and 90% points. Its count includes its share of the bonds, so a formally empty shell has one too.", "Energies are from the Fermi level, and states are counted down to −12 eV, or −17 for Ti 3d and Al 3p. A shell may have gaps between its marks, so its centre is a mean and needn't be a level. Weight in a distant band can pull a mark far out, and the centre too.", "Densities of states are of both spins, and are converged to about 5%, except beside narrow peaks and in dips. Those at the Fermi level are averaged over about 0.1 eV, so beside a steep edge they take in its tail.", "The rest of the states lies in shells that aren't named, such as most elements' outer s, or in no orbital, as between the atoms. Most metals' empty p shells aren't projected on, so their neighbours' counts and shares take in part of that weight.", "The remaining notes are on the crystal's structure and ground state.", "r²SCAN can give a metal moments that are too large, or that the real one lacks, and can choose the wrong order."], "values": {"filled_shells": {"Ti 3d": {"electrons_per_atom": 3.1, "centre_eV": -1.59, "lower_mark_eV": -4.3, "upper_mark_eV": -0.3}, "Mn 3d": {"electrons_per_atom": 5.7, "centre_eV": -2.62, "lower_mark_eV": -4.0, "upper_mark_eV": -0.7}, "Al 3p": {"electrons_per_atom": 2.5, "centre_eV": -3.28, "lower_mark_eV": -7.0, "upper_mark_eV": -0.8}}, "states_at_the_fermi_level_per_eV_per_atom": 0.58, "mean_states_per_eV_per_atom_in_ranges_from_the_fermi_level": {"−1.5 to 0 eV": 0.68, "−0.3 to 0 eV": 0.65, "0 to 0.3 eV": 0.57, "0 to 1.5 eV": 0.59}, "shares_at_the_fermi_level_percent": {"Ti 3d": 40, "Mn 3d": 33, "Al 3p": 17, "the rest": 10}, "states_at_the_fermi_level_per_eV_per_atom_of_its_element": {"Ti 3d": 0.93, "Mn 3d": 0.78, "Al 3p": 0.19}}, "structure": {"cell": {"a": 3.928, "c": 3.939}, "sites": [["Ti", "1a", 0, 0, 0], ["Mn", "1c", 0.5, 0.5, 0], ["Al", "2e", 0, 0.5, 0.5]], "relaxed_in": "r²SCAN", "starting_structure": "a calculated one from the Alexandria database"}, "ground_state": {"method": "r²SCAN", "program": "our DFT code", "energy_above_hull_meV_per_atom": 8, "magnetic_order": "ferromagnetic"}, "notes_on_the_results": {"notes": ["Within 1.5 eV of the Fermi level the density of states, per eV and atom and averaged over about 0.1 eV, is highest (0.81) at the upper end of that range. Within 1.5 eV of the Fermi level it is lowest (0.55) at +0.60 eV."]}, "run_times": {"this_property": ["Our DFT code, r²SCAN single point with density of states (4 atoms, 9×9×9 k-mesh, 17×17×17 k-mesh for the density of states, spin-polarised): 51 s on 4 vCPUs (Intel Xeon)."]}}